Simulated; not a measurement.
{"formula": "PdP2", "space_group": "C2/c", "property": "point defect", "of": {"defect": "P vacancy"}, "method": {"name": "HSE06 supercell at one k-point, with the atoms held where r²SCAN left them after a search in PBEsol, and corrected for its size, with a higher spin's energy counted from its closed shell's by a second code", "program": "VASP 6.6.1, with our DFT code for the band gap and the permittivities, our DFT code for the step to the valence-band top, our DFT code for the energy of a higher spin against its closed shell, and pydefect 0.10.1 for the correction", "known_error": "This sort of defect wasn't checked systematically, but donors' levels deeper than 0.1 eV were 0.3 eV from measured ones on average, and anion vacancies' 0.5 eV. Any check of this hybrid's levels against measurement, here or in the notes, used r²SCAN's step from the supercell's highest filled level to the valence-band top. None was repeated with the hybrid's own step, which is used here. That step is calculated in our DFT code, and is taken to be the same in VASP. None of those checks against measurement had a state whose energy was counted from its closed shell's by a second code, as one is here."}, "notes": ["Charges from +3 to −3 were calculated, in a supercell of 54 atoms whose images lie 10.0 Å apart. There, at one mean-value k-point, away from Γ, VASP relaxed 19 defect structures with PBEsol, and then, with r²SCAN, the best at each charge that the defect held. A relaxation stops, often at its first step in the second functional, once it is predicted to gain under 4 meV more in the first or 8 meV in the second, and that gain is counted. One that runs out of steps may have up to 50 meV left. The size correction (after Kumagai and Oba) uses a static permittivity of 18 to 21 by axis.", "This method has missed carriers that trap themselves on low-spin Co in its oxides, so it may miss one on Pd here, and a level near a band edge may in truth be deeper."], "caution": "Some of these results are doubtful; see the notes after them.", "values": {"host_band_gap_eV": 1.0, "stable_charges": [0, -1], "further_charges_may_be_stable": true, "transition_levels": [{"charges": "0/-1", "above_valence_band_eV": null, "below_conduction_band_eV": null}]}, "structure": {"cell": {"a": 6.894, "b": 5.864, "c": 5.887, "beta": 121.67}, "sites": [["Pd", "4c", 0.25, 0.25, 0], ["P", "8f", 0.1862, 0.1241, 0.334]], "relaxed_in": "r²SCAN", "starting_structure": "a calculated one from the Materials Project"}, "ground_state": {"method": "r²SCAN", "program": "our DFT code", "energy_above_hull_meV_per_atom": 0, "magnetic_order": "none"}, "notes_on_the_results": {"notes": ["VASP then ran HSE06 on five of the defect's structures and on the perfect cell, with the atoms held. Those are the states that were stable in r²SCAN or might become so, and the hybrid hasn't tested any other charge. The valence-band top is the perfect cell's highest level, moved by HSE06's own step from its k-point to the true top, and the gap of 1.0 eV is HSE06's by our DFT code. The step from the perfect cell's highest filled level to the valence-band top is 0.29 eV, by two HSE06 runs in our DFT code on r²SCAN's structures: the perfect supercell at its one k-point, and the crystal's own cell on a k-mesh. Having only one k-point shifts that level, usually downwards through the exact exchange, and counting the step from it cancels that error.", "A carrier that is widely spread in r²SCAN isn't shown to be localised in the hybrid. In so small a cell its exchange with itself and the size correction then make its level too deep, so that isn't settled. In our tests such acceptors came out 0.15 to 0.35 eV deeper than measured.", "A charge of +1 isn't counted, since its last carriers may belong to the host, and stay near the defect only in so small a cell. But it may be a real state of the defect.", "As the Fermi level rises through the gap, the defect's charge seems to go from +1 to 0, then −1. (+1/0) isn't settled, and came out 0.22 eV above the valence-band top and 0.79 eV below the conduction-band bottom. (0/−1) isn't settled, and came out 0.68 eV above the valence-band top and 0.32 eV below the conduction-band bottom.", "Counting from the valence-band top, the study from r²SCAN's energies, in the same gap, has (0/−1) at 0.33 eV.", "At a charge of +1, its 2 nearest P (at first 2.22 Å away) move by up to 0.3 Å inwards, and its 2 nearest Pd (at first 2.35 Å away) move about 0.05 Å outwards. At a charge of 0, with one unpaired electron and 38% of the atoms' spin on one P, its 2 nearest P (at first 2.22 Å away) move by up to 0.2 Å inwards, and its 2 nearest Pd (at first 2.35 Å away) move by under 0.05 Å on average. At a charge of −1, its 2 nearest P (at first 2.22 Å away) move about 0.15 Å inwards, and its 2 nearest Pd (at first 2.35 Å away) move by under 0.05 Å on average.", "Where a closed shell's last filled and first empty orbitals lay close in energy and were at least partly localised, our DFT code relaxed it in r²SCAN both without spin and as a triplet. For the charge of +1, where they lay 0.26 eV apart, the triplet puts a hole into the valence band, and so isn't counted as a state of the defect; its total energy is 0.16 eV higher than the closed shell's. For the charge of −1, where they lay 0.34 eV apart, the triplet lies 0.64 eV higher than the closed shell once the spread carriers have moved with the band edges (0.20 eV higher before). For the charge of −3, where they lay 0.28 eV apart, the triplet puts an electron into the conduction band, and so isn't counted as a state of the defect; its total energy is 0.13 eV higher than the closed shell's. With the true, wider gap the defect might hold such a triplet, so the spin at −3 is unsure in r²SCAN. Our DFT code then ran HSE06 on both spins, each held at its own structure in r²SCAN. The higher spin's energy is VASP's for the closed shell plus our DFT code's difference, and its atoms' spins are our DFT code's, by Hirshfeld's partition. In HSE06 the triplet at +1 puts a carrier into a band. At the closed shell's structure instead, the triplet puts a carrier into a band. In HSE06 the triplet at −1 is 0.23 eV higher than the closed shell. At the closed shell's structure instead, the triplet lies 0.31 eV higher than the closed shell. In HSE06 the triplet at −3 is 0.05 eV higher than the closed shell, but the triplet is kept, since the other's wide orbital gains too much by exchange with itself in so small a cell. That is too near for HSE06 to settle the spin. At the closed shell's structure instead, the triplet lies 0.07 eV higher than the closed shell. No state with opposed spins and no net moment was sought.", "The remaining notes are on the crystal's structure and ground state.", "At its size, the gap in r²SCAN is typically 20 to 40% too narrow, by our tests, and can be under half the real one."]}, "run_times": {"this_property": ["Our DFT code, r²SCAN single point (6 atoms, 100 k-points): 6 s on 4 vCPUs (AMD EPYC).", "Our DFT code, HSE06 single point with band energies (6 atoms, 150 k-points, bands at 10 k-points): 81 s on 16 vCPUs (AMD EPYC).", "Our DFT code, r²SCAN single point with band energies (6 atoms, 175 k-points, bands at 4 k-points): 6 s on 4 vCPUs (AMD EPYC).", "Our DFT code, r²SCAN DFPT Γ-point phonons, permittivity and Born charges with their ground state (6 atoms, 216 k-points, 405-point k-mesh for the density and further k-points of its own for the field's response): 43 s on 16 vCPUs (AMD EPYC).", "pydefect, finite-size charge corrections, 34 runs: 2 to 4 s each on 4 vCPUs, summing to 76 s.", "Our DFT code, r²SCAN relaxation of a supercell's atoms, to compare its spins, 6 runs (53 atoms, 1 k-point): from 74 s (2 steps) to 4.7 min (spin-polarised, 4 steps) on 4 vCPUs (Intel Xeon), summing to 18 min.", "Our DFT code, HSE06 single point of a supercell, to compare its spins, 9 runs (53 atoms, 1 k-point): from 89 s to 8.1 min (spin-polarised) on 4 vCPUs (Intel Xeon), summing to 37 min.", "Our DFT code, HSE06 single point of the perfect supercell for the step to the valence-band top (54 atoms, 1 k-point): 14 s on 16 vCPUs (Intel Xeon).", "Our DFT code, HSE06 single point with band edges for the step to the valence-band top (6 atoms, 180 k-points): 12 s on 16 vCPUs (Intel Xeon).", "Its runs, timed or not, include those on the perfect crystal, and the semilocal search for the defect's structures."]}}